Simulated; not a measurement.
{"formula": "Li2CuNiO4", "space_group": "C2/c", "property": "refractive index and optical absorption", "method": {"name": "r²SCAN+U by independent particles, moved to HSE06's gap, without excitons, local fields, phonons or spin–orbit coupling", "program": "dft", "known_error": "We have no test on magnets, and in our tests on 54 other crystals with direct gaps over 1.2 eV, it missed the refractive index measured below the gap by 3% on average."}, "notes": ["HSE06 can hold up moments and open a false gap in a compound that is really a metal, as many with one d electron or a mixed valence are.", "The onsets share the error of HSE06's gap. In our tests on 44 magnetic insulators of 3d metals, HSE06 missed the measured gap, mostly an edge of absorption, by 0.7 eV on average, and was usually too wide.", "Coordinates of k are in the reciprocal axes of the conventional cell.", "The remaining notes are on the crystal's structure and ground state.", "r²SCAN binds monovalent Cu in oxides too weakly against divalent Cu and the metal, by about 0.1 eV for each Cu atom in our test against measurement. So it makes Cu₂O unstable against CuO and Cu, though the real one is stable.", "In our tests on oxides, the gap in r²SCAN with a U missed measured ones by 0.5 eV on average, and was about as often too wide as too narrow.", "r²SCAN+U can choose the wrong magnetic order, or give one to a crystal that really has none."], "caution": "Some of these results are doubtful; see the notes after them.", "structure": {"cell": {"a": 8.095, "b": 7.77, "c": 5.938, "beta": 131.25}, "sites": [["Li", "4a", 0, 0, 0], ["Li", "4c", 0.25, 0.25, 0], ["Cu", "4d", 0.25, 0.25, 0.5], ["Ni", "4b", 0, 0.5, 0], ["O", "8f", 0.0493, 0.2611, 0.5512], ["O", "8f", 0.2233, 0.4835, 0.431]], "relaxed_in": "r²SCAN+U (U = 2.4 eV on Ni)", "starting_structure": "a calculated one from the Alexandria database"}, "values": {"refractive_index_at_long_wavelengths": 2.5, "electronic_permittivity": 6.24, "refractive_index_at_589_nm": 2.85, "refractive_index_at_589_nm_by_polarisation": {"at 65° from a": 2.59, "at 24° from c": 2.88, "along b": 3.05}, "birefringence_at_long_wavelengths": 0.381, "birefringence_at_589_nm": 0.461, "abbe_number": null, "onset_of_direct_absorption_at_1_per_μm_eV": 2.41, "onset_above_band_gap_eV": 0.46, "onset_of_direct_absorption_at_10_per_μm_eV": 2.62, "direct_absorption_at_589_nm_per_μm": 0, "efficiency_of_an_ideal_solar_cell_0.5_μm_thick_by_direct_absorption_percent": 10.9}, "ground_state": {"method": "r²SCAN+U", "program": "dft", "energy_above_hull_meV_per_atom": 38, "magnetic_order": "antiferromagnetic", "kind_of_order_is_decided_in_this_method": false}, "notes_on_the_results": {"notes": ["Every transition is moved up by 1.47 eV, which makes the least direct gap 2.41 eV, as in HSE06. The band gap in HSE06 is 1.96 eV, and without phonons nothing is absorbed between the two.", "The transition across r²SCAN+U's least direct gap, at a point near k = (0.13, 0.54, −0.17), is weak: its Kane energy 2|p|²/m is 0.03 eV, as a mean over polarisations. No transition at that point up to 3.0 eV higher has a mean Kane energy of 1 eV.", "The polarisations' onsets lie close together: their spread, from where one reaches 1 per μm to where all do, is 0.04 eV.", "Up to 9 eV, the mean ε₂, smoothed by 0.1 eV, has peaks of 6.1 at 2.9 eV, 8.3 at 4.3 eV and 6.3 at 5.8 eV.", "The mean index rises by 0.6131 from 656 to 486 nm, for an Abbe number of 3.0, which doesn't count, since the crystal absorbs at or near those wavelengths.", "Sunlight (AM1.5G) offers 15.6 mA/cm² above the band gap of 1.96 eV, of which a film 500 nm thick on a mirror, with no reflection at its front, absorbs 7.2 by direct transitions. With only the radiative loss of a perfect absorber with that gap, a film's efficiency would be 10.9%. With so indirect a gap a real film also absorbs with a phonon's help, as silicon does, and could be far more efficient. That is as uncertain as the absorption near the edge.", "The shift exceeds the gap that it corrects, so the strength of the absorption near the edge is uncertain. Where that absorption is strong, the index is uncertain too, even at long wavelengths. In a magnet one shift for all transitions is crude, and those within an ion's own shell, which colour many such crystals, are missing.", "The remaining notes are on the crystal's structure and ground state.", "Another structure of this formula, one from the Materials Project in space group C2/c too, with much the same sites but 4% smaller in volume, lies 19 meV per atom below the crystal.", "The magnetic order is undecided, since the lowest states are too close to rank with confidence.", "The gap depends on the order: in r²SCAN+U and on the same k-points, another state, with a net moment of 1.0 μB per formula unit, has a gap that is 0.20 eV narrower."]}, "run_times": {"this_property": ["HSE06 single point with band energies (16 atoms, 60 k-points, bands at 7 k-points, spin-polarised): 55 s on 16 vCPUs (Intel Xeon).", "r²SCAN+U single point with independent-particle optics (16 atoms, 294 k-points, 114 bands, k·p interpolation between the k-points, spin-polarised): 94 s on 16 vCPUs (Intel Xeon).", "r²SCAN+U single point with independent-particle optics (16 atoms, 294 k-points, 1 k-point for the optics, 30 empty bands, spin-polarised): 2.0 min on 16 vCPUs (Intel Xeon).", "Together these used 73 vCPU-minutes."]}}